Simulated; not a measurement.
{"series": "F, at the vacancy that O201 leaves in a stack of amorphous HfO₂ on amorphous Al₂O₃, and in stacks made from the same glass, by the share of Zr among Hf and Zr", "what_changes": "the share of Zr among Hf and Zr, and with it the glass's own bonds and built-in field, as it rearranged when its cations were replaced. So a change between members is partly an accident of this small cell, and needn't have the sign of the mean over a film", "about": "These values are gathered from the members' own records, and the series may have further members that aren't given here. A pair of members is compared in the methods that have both. The methods disagree on it if two put it in opposite orders, each by more than any stated margin, and it's otherwise too close to tell if one is within that margin. Signs are counted likewise. A percentage is null where the mean size is within the margin. Agreement between methods doesn't show that they're right.", "quantities": [{"quantity": "the binding energy against the free atoms or radicals, in eV, with the Fermi level at mid-gap in the material that each member names", "methods_and_checks": [{"for": ["0%: a vacancy of O, with amorphous HfO₂"], "about": "Plane-wave PAW DFT, with waves that fade out about a cutoff of 510 eV and end at 561, the one k-point (¼, ¼, ¼) and 0.01 eV of Gaussian smearing. The meta-GGA r²SCAN and the screened hybrid HSE06 each relaxed all the atoms, at a fixed lattice. The learned potential PET-MAD proposed the forms. Each defect is in its lowest held charge, and a group such as OH is whole unless a note says otherwise. A layer's band edges are calculated apart, in the same functional on a k-mesh, and lined up by the potential at its inner atoms. They are the bulk material's, and lack a thin layer's confinement, though a monolayer's are those of the lone sheet. A crystal's have r²SCAN's shift from spin–orbit coupling, which nothing else has, and a glass's lie in the tails of its bands. Against 10 measured activation energies of H₂'s reaction with dangling bonds and of the H's loss, with zero-point terms, HSE06 was 0.35 eV off on average (16% of their size). That missed our marks, but beat predicting no change between like cases. The others' mean misses were: HISS 0.36 eV (17%), r²SCAN 0.39 eV (18%). At the Si and Ge of a channel, its barriers counted from H₂ in the gas were on average 0.33 eV too low (21%), and its energies to free an H atom 0.48 eV too high (18%). Some of the measured barriers count from H₂ dissolved in the oxide, which could move that first error by 0.1 eV (6%) either way. Those are all in Si, SiGe, SiC or SiO₂, and no other material's, passivant's or step's energy was checked. r²SCAN's anharmonic X–H stretches were on average 2.6% from 12 measured ones, some of them on free surfaces. That failed our check, as it did no better between like cases than predicting no change. Against 10 measured levels of dangling bonds at Si and SiC under SiO₂, HSE06 was 0.58 eV off on average (28% of the gap). That failed our check, as it did no better between like cases than predicting no change. On Si its +1/0 levels were on average 0.31 eV too low (28%), and its 0/−1 levels 0.13 eV too high (12%). On SiC those of a C adatom over a second-layer C, which may not be the measured centre, were 2.01 eV too high (62%). Against 46 measured levels of main-group defects in bulk crystals, placed in the middle of such stacks' channels, HSE06 gave a value for 43, and was 0.13 eV off on average (7% of the gap). That missed our marks, but beat predicting no change between like cases. Against 24 measured levels of transition metals placed likewise, HSE06 was 0.18 eV off on average (13% of the gap). That passed our check. Against 9 measured levels in insulators, which are less surely assigned, HSE06 gave a value for 7, and was 0.54 eV off on average (8% of the insulator's calculated gap), mostly too low. That missed our marks, but beat predicting no change between like cases. Against 36 measured valence offsets at insulators, HSE06 was 0.73 eV off on average (36% of their size), mostly too low. That missed our marks, but beat predicting no change between like cases. HSE06's isotropic hyperfine couplings were a median of 22% from 9 measured ones. That missed our marks, but beat predicting no change between like cases. For amorphous HfO₂ on amorphous Al₂O₃, the HSE06 barrier for electrons from amorphous HfO₂ into amorphous Al₂O₃, as a mean over its interfaces, is 0.35 eV (126%) under the difference of their measured barriers on Si, and has the opposite sign, so which side's band edge is the higher is probably wrong here."}, {"for": ["100%: a vacancy of O, with amorphous ZrO₂"], "about": "Plane-wave PAW DFT, with waves that fade out about a cutoff of 510 eV and end at 561, the one k-point (¼, ¼, ¼) and 0.01 eV of Gaussian smearing. The meta-GGA r²SCAN and the screened hybrid HSE06 each relaxed all the atoms, at a fixed lattice. The learned potential PET-MAD proposed the forms. Each defect is in its lowest held charge, and a group such as OH is whole unless a note says otherwise. A layer's band edges are calculated apart, in the same functional on a k-mesh, and lined up by the potential at its inner atoms. They are the bulk material's, and lack a thin layer's confinement, though a monolayer's are those of the lone sheet. A crystal's have r²SCAN's shift from spin–orbit coupling, which nothing else has, and a glass's lie in the tails of its bands. Against 10 measured activation energies of H₂'s reaction with dangling bonds and of the H's loss, with zero-point terms, HSE06 was 0.35 eV off on average (16% of their size). That missed our marks, but beat predicting no change between like cases. The others' mean misses were: HISS 0.36 eV (17%), r²SCAN 0.39 eV (18%). At the Si and Ge of a channel, its barriers counted from H₂ in the gas were on average 0.33 eV too low (21%), and its energies to free an H atom 0.48 eV too high (18%). Some of the measured barriers count from H₂ dissolved in the oxide, which could move that first error by 0.1 eV (6%) either way. Those are all in Si, SiGe, SiC or SiO₂, and no other material's, passivant's or step's energy was checked. r²SCAN's anharmonic X–H stretches were on average 2.6% from 12 measured ones, some of them on free surfaces. That failed our check, as it did no better between like cases than predicting no change. Against 10 measured levels of dangling bonds at Si and SiC under SiO₂, HSE06 was 0.58 eV off on average (28% of the gap). That failed our check, as it did no better between like cases than predicting no change. On Si its +1/0 levels were on average 0.31 eV too low (28%), and its 0/−1 levels 0.13 eV too high (12%). On SiC those of a C adatom over a second-layer C, which may not be the measured centre, were 2.01 eV too high (62%). Against 46 measured levels of main-group defects in bulk crystals, placed in the middle of such stacks' channels, HSE06 gave a value for 43, and was 0.13 eV off on average (7% of the gap). That missed our marks, but beat predicting no change between like cases. Against 24 measured levels of transition metals placed likewise, HSE06 was 0.18 eV off on average (13% of the gap). That passed our check. Against 9 measured levels in insulators, which are less surely assigned, HSE06 gave a value for 7, and was 0.54 eV off on average (8% of the insulator's calculated gap), mostly too low. That missed our marks, but beat predicting no change between like cases. Against 36 measured valence offsets at insulators, HSE06 was 0.73 eV off on average (36% of their size), mostly too low. That missed our marks, but beat predicting no change between like cases. HSE06's isotropic hyperfine couplings were a median of 22% from 9 measured ones. That missed our marks, but beat predicting no change between like cases."}], "members": [{"member": "0%: a vacancy of O, with amorphous HfO₂", "note": "At mid-gap HSE06 has the charge +2 when bare, and +1 with the passivant. Bare: In charge +2 the atoms ended in different forms in HSE06 and r²SCAN, so part of their difference is one of structure.", "HSE06": 6.19, "HISS": 6.19, "r²SCAN": 6.76}, {"member": "100%: a vacancy of O, with amorphous ZrO₂", "note": "At mid-gap HSE06 has the charge +2 when bare, and +1 with the passivant. Bare: In HSE06's charge +2 the atoms that have moved or rebonded reach nearly or right across the cell, so that form may need its own periodic images. Bare: In HSE06 these atoms have left their sites in the clean stack, by up to 1.7 Å: in charge +2, +1 and 0, O208. The energies and levels of such a charge include that rearrangement. Bare: In HSE06's charge +2, +1 and 0 the stack has rebonded well beyond the defect, and an atom over 5 Å away has moved by over 1 Å. Its energy and levels include that rearrangement."}]}, {"quantity": "the energy that passivation takes up, in eV, with atoms exchanged with their elements and the Fermi level at mid-gap in the material that each member names", "methods_and_checks": [{"for": ["0%: a vacancy of O, with amorphous HfO₂"], "about": "Plane-wave PAW DFT, with waves that fade out about a cutoff of 510 eV and end at 561, the one k-point (¼, ¼, ¼) and 0.01 eV of Gaussian smearing. The meta-GGA r²SCAN and the screened hybrid HSE06 each relaxed all the atoms, at a fixed lattice. The learned potential PET-MAD proposed the forms. Each defect is in its lowest held charge, and a group such as OH is whole unless a note says otherwise. A layer's band edges are calculated apart, in the same functional on a k-mesh, and lined up by the potential at its inner atoms. They are the bulk material's, and lack a thin layer's confinement, though a monolayer's are those of the lone sheet. A crystal's have r²SCAN's shift from spin–orbit coupling, which nothing else has, and a glass's lie in the tails of its bands. Against 10 measured activation energies of H₂'s reaction with dangling bonds and of the H's loss, with zero-point terms, HSE06 was 0.35 eV off on average (16% of their size). That missed our marks, but beat predicting no change between like cases. The others' mean misses were: HISS 0.36 eV (17%), r²SCAN 0.39 eV (18%). At the Si and Ge of a channel, its barriers counted from H₂ in the gas were on average 0.33 eV too low (21%), and its energies to free an H atom 0.48 eV too high (18%). Some of the measured barriers count from H₂ dissolved in the oxide, which could move that first error by 0.1 eV (6%) either way. Those are all in Si, SiGe, SiC or SiO₂, and no other material's, passivant's or step's energy was checked. r²SCAN's anharmonic X–H stretches were on average 2.6% from 12 measured ones, some of them on free surfaces. That failed our check, as it did no better between like cases than predicting no change. Against 10 measured levels of dangling bonds at Si and SiC under SiO₂, HSE06 was 0.58 eV off on average (28% of the gap). That failed our check, as it did no better between like cases than predicting no change. On Si its +1/0 levels were on average 0.31 eV too low (28%), and its 0/−1 levels 0.13 eV too high (12%). On SiC those of a C adatom over a second-layer C, which may not be the measured centre, were 2.01 eV too high (62%). Against 46 measured levels of main-group defects in bulk crystals, placed in the middle of such stacks' channels, HSE06 gave a value for 43, and was 0.13 eV off on average (7% of the gap). That missed our marks, but beat predicting no change between like cases. Against 24 measured levels of transition metals placed likewise, HSE06 was 0.18 eV off on average (13% of the gap). That passed our check. Against 9 measured levels in insulators, which are less surely assigned, HSE06 gave a value for 7, and was 0.54 eV off on average (8% of the insulator's calculated gap), mostly too low. That missed our marks, but beat predicting no change between like cases. Against 36 measured valence offsets at insulators, HSE06 was 0.73 eV off on average (36% of their size), mostly too low. That missed our marks, but beat predicting no change between like cases. HSE06's isotropic hyperfine couplings were a median of 22% from 9 measured ones. That missed our marks, but beat predicting no change between like cases. For amorphous HfO₂ on amorphous Al₂O₃, the HSE06 barrier for electrons from amorphous HfO₂ into amorphous Al₂O₃, as a mean over its interfaces, is 0.35 eV (126%) under the difference of their measured barriers on Si, and has the opposite sign, so which side's band edge is the higher is probably wrong here."}, {"for": ["100%: a vacancy of O, with amorphous ZrO₂"], "about": "Plane-wave PAW DFT, with waves that fade out about a cutoff of 510 eV and end at 561, the one k-point (¼, ¼, ¼) and 0.01 eV of Gaussian smearing. The meta-GGA r²SCAN and the screened hybrid HSE06 each relaxed all the atoms, at a fixed lattice. The learned potential PET-MAD proposed the forms. Each defect is in its lowest held charge, and a group such as OH is whole unless a note says otherwise. A layer's band edges are calculated apart, in the same functional on a k-mesh, and lined up by the potential at its inner atoms. They are the bulk material's, and lack a thin layer's confinement, though a monolayer's are those of the lone sheet. A crystal's have r²SCAN's shift from spin–orbit coupling, which nothing else has, and a glass's lie in the tails of its bands. Against 10 measured activation energies of H₂'s reaction with dangling bonds and of the H's loss, with zero-point terms, HSE06 was 0.35 eV off on average (16% of their size). That missed our marks, but beat predicting no change between like cases. The others' mean misses were: HISS 0.36 eV (17%), r²SCAN 0.39 eV (18%). At the Si and Ge of a channel, its barriers counted from H₂ in the gas were on average 0.33 eV too low (21%), and its energies to free an H atom 0.48 eV too high (18%). Some of the measured barriers count from H₂ dissolved in the oxide, which could move that first error by 0.1 eV (6%) either way. Those are all in Si, SiGe, SiC or SiO₂, and no other material's, passivant's or step's energy was checked. r²SCAN's anharmonic X–H stretches were on average 2.6% from 12 measured ones, some of them on free surfaces. That failed our check, as it did no better between like cases than predicting no change. Against 10 measured levels of dangling bonds at Si and SiC under SiO₂, HSE06 was 0.58 eV off on average (28% of the gap). That failed our check, as it did no better between like cases than predicting no change. On Si its +1/0 levels were on average 0.31 eV too low (28%), and its 0/−1 levels 0.13 eV too high (12%). On SiC those of a C adatom over a second-layer C, which may not be the measured centre, were 2.01 eV too high (62%). Against 46 measured levels of main-group defects in bulk crystals, placed in the middle of such stacks' channels, HSE06 gave a value for 43, and was 0.13 eV off on average (7% of the gap). That missed our marks, but beat predicting no change between like cases. Against 24 measured levels of transition metals placed likewise, HSE06 was 0.18 eV off on average (13% of the gap). That passed our check. Against 9 measured levels in insulators, which are less surely assigned, HSE06 gave a value for 7, and was 0.54 eV off on average (8% of the insulator's calculated gap), mostly too low. That missed our marks, but beat predicting no change between like cases. Against 36 measured valence offsets at insulators, HSE06 was 0.73 eV off on average (36% of their size), mostly too low. That missed our marks, but beat predicting no change between like cases. HSE06's isotropic hyperfine couplings were a median of 22% from 9 measured ones. That missed our marks, but beat predicting no change between like cases."}], "members": [{"member": "0%: a vacancy of O, with amorphous HfO₂", "note": "At mid-gap HSE06 has the charge +2 when bare, and +1 with the passivant. Bare: In charge +2 the atoms ended in different forms in HSE06 and r²SCAN, so part of their difference is one of structure.", "HSE06": -5.41, "HISS": -5.54, "r²SCAN": -5.9}, {"member": "100%: a vacancy of O, with amorphous ZrO₂", "note": "At mid-gap HSE06 has the charge +2 when bare, and +1 with the passivant. Bare: In HSE06's charge +2 the atoms that have moved or rebonded reach nearly or right across the cell, so that form may need its own periodic images. Bare: In HSE06 these atoms have left their sites in the clean stack, by up to 1.7 Å: in charge +2, +1 and 0, O208. The energies and levels of such a charge include that rearrangement. Bare: In HSE06's charge +2, +1 and 0 the stack has rebonded well beyond the defect, and an atom over 5 Å away has moved by over 1 Å. Its energy and levels include that rearrangement."}]}]}